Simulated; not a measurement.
{"formula": "Cu2MgSiTe3S", "space_group": "Cm", "property": "a calculation that gave no result", "of": {"calculation": "a switching path"}, "method": {"name": "a switching path, for the crystal as relaxed in r²SCAN+rVV10", "program": "The DFT code for the ground state"}, "notes": ["The remaining notes are on the crystal's structure and ground state.", "r²SCAN+rVV10 puts Cu's and Ag's filled d levels too high, so such a compound's gap is typically 0.6 to 1.1 eV too narrow, and can close."], "structure": {"cell": {"a": 8.384, "b": 8.391, "c": 6.968, "beta": 125.8}, "sites": [["Cu", "4b", 0, 0.225, 0], ["Mg", "2a", 0.4545, 0, 0.4455], ["Si", "2a", 0.0048, 0, 0.4664], ["Te", "2a", 0.6314, 0, 0.2041], ["Te", "4b", 0.1253, 0.2365, 0.7413], ["S", "2a", 0.0916, 0, 0.2256]], "relaxed_in": "r²SCAN+rVV10", "starting_structure": "a calculated one from the Open Quantum Materials Database"}, "ground_state": {"method": "r²SCAN+rVV10", "program": "dft", "energy_above_hull_meV_per_atom": 87, "magnetic_order": "none"}, "notes_on_the_results": {"notes": ["The polarisation would be the change from a reference, a non-polar structure halfway to the reversed crystal, and each one that DFT was given couldn't be relaxed, or changed too far as it relaxed. The search found only far references, which take a large shear, or a shift of over 1.2 Å for some atom or 0.56 Å as a root mean square. A real crystal may well not switch by so long a route. Of three far references that were found, DFT was given only the nearest two."]}, "run_times": {"this_calculation": ["The learned potential PET-OMat, screening of polarisation-switching paths (8 atoms, 3 paths): 13 s on 4 vCPUs (Intel Xeon).", "r²SCAN+rVV10 relaxation, 6 runs (8 atoms): from 13 s (480 k-points, 4 steps) to 43 s (504 k-points, 6 steps) on 16 vCPUs (AMD EPYC), summing to 2.5 min.", "r²SCAN+rVV10 single point (8 atoms, 480 k-points): 17 s on 4 vCPUs (Intel Xeon).", "Together these used 43 vCPU-minutes."]}}